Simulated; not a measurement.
{"subject": "a clean grain boundary", "material": "Al (fcc)", "boundary": "Σ7 (321)[-111] symmetric tilt boundary", "method": "Plane-wave PAW DFT in our DFT code, at 0 K, without vibrations or spin–orbit coupling. The cell is a periodic bicrystal of 52 atoms, with two equivalent boundaries about 14 Å apart. r²SCAN relaxed its atoms (to 0.01 eV/Å, from a shaken start in place of the program's test for saddles) and its third vector, with the other two held at r²SCAN's bulk lattice. The boundary's energy is the bicrystal's excess over the perfect crystal, on the same k-points in the plane. The work of separation is the energy to part one boundary into two faces in the same repeat, so it has no plastic work and no larger reconstruction. The faces are as the cut leaves them, and may keep part of the boundary. r²SCAN relaxed the faces on a coarser mesh, and their energy is on the bicrystal's. The values in PBEsol and RPBE are single points on r²SCAN's structures, scaled evenly to each method's own bulk volume. The bicrystal's mesh has 108 k-points, a Gaussian smearing of 0.15 eV is extrapolated to none, and the smooth cutoff's middle is 450 eV in r²SCAN, 450 eV in PBEsol and 450 eV in RPBE. The search for lower electronic states was on for these energies.", "search": "Potentials only proposed the structures. 1,942 trials, many with annealing, varied the grains' slide and the boundary's number of atoms, in repeats of up to 3 coincidence cells. Most ran on the learned potential NEP89, and the learned potential PET-MAD ranked the best. The first two searches, which were independent, ended on the same energy. r²SCAN relaxed 6 candidates, and this is the lowest that ended soundly, or the simplest within 0.003 J/m² plus 0.7% of it. The cut is the weakest that the potential found among 29 flat and wavy ones.", "lab_check": "This sort missed its lab check, of clean boundaries in metals. The median of three of our higher-energy boundaries stood for a polycrystal. The energies were measured hot, and ours are at 0 K. Works of separation are unchecked.", "our_tests": "These are of samples from all our crystals. Of 62 boundaries searched again, about three times as long and from other seeds, 4 fell by 3 to 5% in energy and no other by over 1%. In 30, grains 1.7 times as thick changed the energy by 1.3% on average (at most 6.5%), and the excess volume by 0.03 Å (10% of its mean). Relaxing 13 again, with no symmetry and the program's own tolerances and test for saddles, left 12 within 0.5%, while one grain of the other transformed. On six, VASP's r²SCAN was within 3% of our DFT code's in the work of separation, and in the energy within 4%, or 0.003 J/m² for a twin of 0.02.", "geometry": {"relation": "The upper grain is the lower one turned by 180° about the boundary's normal.", "disorientation_deg": 38.2, "lower_grain's_directions": {"x": "[-111]", "y": "[1-45]"}, "r²SCAN_lattice_constants_A": [3.995, 3.995, 3.995], "in_series": ["symmetric tilt about [-111], at 38.2° (the tilt angle, which is 0° on (110))", "symmetric tilt about [11-2], at 135.6° (the tilt angle, which is 0° on (1-10))"]}, "boundary_energy_J_m2": {"r²SCAN": 0.642, "PBEsol": 0.542, "RPBE": 0.476}, "work_of_separation_J_m2": {"r²SCAN": 1.57, "PBEsol": 1.75, "RPBE": 1.3}, "agreement": "The methods agree on the sign of the boundary's energy, and span 26% of r²SCAN's value. The methods agree on the sign of the work of separation, and span 29% of r²SCAN's value.", "r²SCAN_form": {"about": "A bond joins atoms within 3.41 Å. An atom is disturbed if its nearest shells, of twelve or more atoms, lie, as a root mean square, over a tenth of the shortest bond from their places in either grain. A hole's radius is the distance from its middle to the nearest nucleus. Counts are for one boundary.", "excess_volume_A3_per_A2": 0.44, "repeat_in_coincidence_cells": 1, "repeat's_area_A2": 29.9, "the_boundary's_plane_is": "no mirror or glide plane", "disturbed_atoms_per_nm2": 33.5, "net_bonds_missing_per_nm2": 13.4, "bonds_cut_in_separation_per_nm2": 40.2, "shortest_distances_A": {"bicrystal": {"Al–Al": 2.61}, "bulk": {"Al–Al": 2.82}}, "roomiest_hole's_radius_A": {"bicrystal": 2.24, "bulk": 2.0}}, "r²SCAN_sites": {"about": "The 12 most disturbed of the boundary's unlike sites, and then the bulk's.", "columns": ["element", "height_over_the_boundary_A", "in_each_repeat", "bonds", "shortest_bond_A", "mean_bond_A", "voronoi_volume_A3"], "rows": [["Al", 0.5, 1, 10, 2.61, 2.78, 16.3], ["Al", -0.7, 1, 11, 2.67, 2.84, 16.9], ["Al", 1.02, 1, 12, 2.79, 2.96, 18.7], ["Al", -1.19, 1, 11, 2.68, 2.87, 17.3], ["Al", 0.65, 1, 12, 2.72, 2.92, 17.7], ["Al", 1.96, 1, 11, 2.67, 2.81, 16.3], ["Al", -1.84, 1, 11, 2.61, 2.81, 16.3], ["Al", -2.06, 1, 12, 2.75, 2.91, 17.6], ["Al", 2.42, 1, 11, 2.7, 2.82, 16.6], ["Al", -2.81, 1, 11, 2.75, 2.82, 16.7], ["Al", 2.99, 1, 12, 2.67, 2.84, 16.1], ["Al", 3.42, 1, 12, 2.75, 2.86, 16.4], ["Al", "bulk", null, 12, 2.82, 2.82, 15.9]]}, "r²SCAN_other_forms": [{"repeat_in_coincidence_cells": 2, "boundary_energy_J_m2": 0.706, "excess_volume_A3_per_A2": 0.42}], "r²SCAN_structure": {"about": "The relaxed bicrystal, in Cartesian Å. One boundary lies at z = 14.32, and the other at about 0.", "cell": [[4.613, 4.315, 0.0], [-2.306, 4.315, 0.0], [0.0, 0.0, 28.639]], "atoms": ["Al 0.85 4.31 0.50", "Al 0.97 1.60 0.65", "Al -1.57 3.04 1.02", "Al 3.22 4.66 1.96", "Al 0.90 6.21 2.42", "Al 0.88 3.34 2.99", "Al -1.39 4.90 3.42", "Al 3.21 6.49 4.00", "Al 3.21 3.71 4.58", "Al 0.90 5.24 5.08", "Al 0.90 2.46 5.63", "Al -1.39 4.01 6.15", "Al 3.21 5.55 6.70", "Al 0.91 7.10 7.23", "Al 0.91 4.32 7.77", "Al 0.91 1.54 8.30", "Al -1.38 3.09 8.84", "Al 3.22 4.62 9.39", "Al 0.92 6.20 9.89", "Al 0.94 3.39 10.46", "Al -1.41 4.92 10.96", "Al 3.23 6.48 11.51", "Al 3.21 3.77 12.26", "Al 0.92 5.34 12.48", "Al 0.88 2.32 13.13", "Al -1.25 3.95 13.62", "Al 1.45 4.31 14.82", "Al 1.34 7.03 14.97", "Al 3.88 5.59 15.34", "Al -0.91 3.97 16.28", "Al 1.41 2.41 16.74", "Al 1.42 5.29 17.31", "Al 3.69 3.73 17.74", "Al -0.90 2.14 18.32", "Al -0.90 4.92 18.90", "Al 1.40 3.39 19.40", "Al 1.40 6.17 19.95", "Al 3.70 4.62 20.47", "Al -0.90 3.07 21.02", "Al 1.39 1.53 21.55", "Al 1.39 4.31 22.09", "Al 1.40 7.09 22.62", "Al 3.69 5.54 23.16", "Al -0.91 4.01 23.71", "Al 1.39 2.43 24.21", "Al 1.37 5.24 24.78", "Al 3.72 3.71 25.28", "Al -0.92 2.15 25.83", "Al -0.91 4.86 26.58", "Al 1.38 3.29 26.80", "Al 1.43 6.31 27.45", "Al 3.55 4.68 27.94"]}, "run_times": ["search for the boundary's low forms, on the learned potential NEP89 (in LAMMPS) and the learned potential PET-MAD, 2 runs: 476 to 544 s each on 16 vCPUs (AMD EPYC).", "r²SCAN relaxation of the bulk, in our DFT code (1 atoms): 8 s on 16 vCPUs (AMD EPYC).", "r²SCAN relaxation of one form of the boundary, with single points of it and of the perfect crystal, in our DFT code, 6 runs (52 to 106 atoms): 48 to 237 s each on 16 vCPUs (AMD EPYC).", "search for the boundary's lowest vacancy and self-interstitial, on the search's potentials (208 atoms): 102 s on 16 vCPUs (AMD EPYC).", "r²SCAN relaxation of the boundary's supercell, in our DFT code, 4 runs (206 to 210 atoms): 46 to 63 s each on 16 vCPUs (AMD EPYC).", "search for the weakest cut, on the learned potential PET-MAD (52 atoms): 41 s on 16 vCPUs (Intel Xeon).", "r²SCAN relaxation and single point of the cleaved cell, in our DFT code (52 atoms): 97 s on 16 vCPUs (AMD EPYC).", "r²SCAN single points of the bicrystal and the perfect crystal, in our DFT code (52 atoms): 80 s on 16 vCPUs (AMD EPYC).", "PBEsol relaxation of the bulk, in our DFT code (1 atoms): 8 s on 16 vCPUs (AMD EPYC).", "PBEsol single points of the bicrystal and the perfect crystal, in our DFT code (52 atoms): 72 s on 16 vCPUs (AMD EPYC).", "PBEsol single point of the cleaved cell, in our DFT code (52 atoms): 52 s on 16 vCPUs (AMD EPYC).", "RPBE relaxation of the bulk, in our DFT code (1 atoms): 9 s on 16 vCPUs (AMD EPYC).", "RPBE single points of the bicrystal and the perfect crystal, in our DFT code (52 atoms): 65 s on 16 vCPUs (AMD EPYC).", "RPBE single point of the cleaved cell, in our DFT code (52 atoms): 47 s on 16 vCPUs (AMD EPYC).", "r²SCAN single points of the bicrystal and the perfect crystal, in our DFT code (106 atoms): 84 s on 32 vCPUs (AMD EPYC)."]}